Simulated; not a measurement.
{"formula": "K2AgSb", "space_group": "Cmcm", "property": "refractive index and optical absorption", "method": {"name": "r²SCAN+rVV10 by independent particles, moved to HSE06's gap, without excitons, local fields, phonons or spin–orbit coupling", "program": "dft", "known_error": "In our tests on 54 crystals with direct gaps over 1.2 eV, it missed the refractive index measured below the gap by 3% on average, while Abbe numbers were about a quarter too high, and absorption near the edge was often only half the measured."}, "notes": ["If p, d or f levels of Sb form a band edge, spin–orbit coupling mixes them, which can brighten a weak or forbidden transition, though not one that parity forbids, and can shrink the spread between polarisations.", "The onsets share the error of HSE06's gap. In our tests on 80 compounds of Cu or Ag, HSE06 missed the measured gap by 0.35 eV on average, and was usually too narrow.", "The remaining notes are on the crystal's structure and ground state.", "The gap in r²SCAN+rVV10 is typically 20 to 30% too narrow, by our tests."], "caution": "Some of these results are doubtful; see the notes after them.", "values": {"refractive_index_at_long_wavelengths": 2.65, "electronic_permittivity": 7.04, "refractive_index_at_589_nm": 3.45, "refractive_index_at_589_nm_by_polarisation": {"along a": 2.87, "along b": 3.76, "along c": 3.64}, "birefringence_at_long_wavelengths": 0.5, "birefringence_at_589_nm": 0.898, "abbe_number": null, "onset_of_direct_absorption_at_1_per_μm_eV": 2.16, "onset_above_band_gap_eV": 0.46, "onset_of_direct_absorption_at_10_per_μm_eV": 2.35, "direct_absorption_at_589_nm_per_μm": 0.52, "efficiency_of_an_ideal_solar_cell_0.5_μm_thick_by_direct_absorption_percent": 15.8}, "structure": {"cell": {"a": 10.384, "b": 8.283, "c": 6.199}, "sites": [["K", "8g", 0.1719, 0.3526, 0.25], ["Ag", "4a", 0, 0, 0], ["Sb", "4c", 0, 0.7338, 0.25]], "relaxed_in": "r²SCAN+rVV10", "starting_structure": "a measured one from the Crystallography Open Database"}, "ground_state": {"method": "r²SCAN+rVV10", "program": "dft", "energy_above_hull_meV_per_atom": 0, "magnetic_order": "none"}, "notes_on_the_results": {"notes": ["Every transition is moved up by 0.34 eV, which makes the least direct gap 1.95 eV, as in HSE06. The band gap in HSE06 is 1.69 eV, and without phonons nothing is absorbed between the two.", "The transition across r²SCAN+rVV10's least direct gap, at Γ, is weak: its Kane energy 2|p|²/m is 0.34 eV, as a mean over polarisations (1.0 along a, 0.00 along b and 0.00 along c). The first transition at that point whose mean Kane energy is 1 eV or more lies 0.30 eV higher.", "Some polarisation reaches 1 per μm at 2.02 eV, and at 2.23 eV all of them do, a spread of 0.21 eV. By axis, it is first reached at 2.02 eV along a, 2.21 eV along b and 2.23 eV along c.", "Up to 9 eV, the mean ε₂, smoothed, has peaks of 14 at 3.1 eV and 6.8 at 4.8 eV.", "Light of 589 nm lies above the direct gap, so the index there is the real part of a complex one, which we haven't tested and which can change fast with the wavelength. The mean index rises by 1.2272 from 656 to 486 nm, for an Abbe number of 2.0, which doesn't count, since the crystal absorbs at or near those wavelengths.", "Sunlight (AM1.5G) offers 22.6 mA/cm² above the band gap of 1.69 eV, of which a film 500 nm thick on a mirror, with no reflection at its front, absorbs 12.4 by direct transitions. With only the radiative loss of a perfect absorber with that gap, a film's efficiency would be 15.8%.", "The remaining notes are on the crystal's structure and ground state.", "The crystal's relaxation began in space group C222_1 with 8 atoms in the primitive cell, and ended within 0.03 Å of the higher symmetry of space group Cmcm."]}, "run_times": {"this_property": ["HSE06 single point with band energies (8 atoms, 64 k-points, bands at 2 k-points): 17 s on 16 vCPUs (AMD EPYC).", "r²SCAN+rVV10 single point with independent-particle optics, 2 runs (8 atoms, 72 k-points): 16 s (1 k-point for the optics, 17 empty bands) and 2.0 min (47 empty bands) on 4 vCPUs (AMD EPYC).", "Together these used 14 vCPU-minutes."]}}